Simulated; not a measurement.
{"formula": "K2AuVSe4", "space_group": "Fddd", "property": "relaxed structure and formation energy", "method": {"name": "r²SCAN+rVV10", "program": "dft"}, "notes": ["A learned potential took the relaxation's first steps, and DFT finished it. No distortion of lower symmetry was looked for, except any that an order of spins or orbitals brings, so the crystal may be unstable against one.", "The values with spin–orbit coupling rest on a further run, with no atom moved. All the others leave it out.", "The hull is built from a list of measured and predicted phases of these elements, in the same method. Most of those were relaxed by a learned potential and then loosely by DFT, which in a few left the potential's cell as it was.", "In our tests the cohesive energies of 22 transition metals missed by 0.4 eV per atom on average, and a compound carries its elements' errors in proportion.", "The formation energy is relative to bcc K, fcc Au, bcc V and trigonal Se.", "Our list of phases has no other structure of this formula, so none was compared."], "caution": "Some of these results are doubtful; see the notes after them.", "values": {"formation_energy_eV_per_atom": -0.95, "energy_above_hull_meV_per_atom": 13, "cohesive_energy_eV_per_atom": 3.62, "band_gap_eV": 1.06, "gap_is_direct": false, "least_direct_gap_eV": 1.15, "density_g_per_cm3": 4.82, "volume_Å3_per_atom": 27.64, "magnetic_order": "none", "formation_energy_with_spin_orbit_eV_per_atom": -0.95, "band_gap_with_spin_orbit_eV": 1.06, "least_direct_gap_with_spin_orbit_eV": 1.15, "dimensions_of_bonding": 3, "is_polar": false, "nearest_neighbours_Å": {"V–Se": 2.31, "Au–Se": 2.57, "K–Se": 3.31}, "neighbours": {"K": "8 Se at 3.31 to 3.68 Å", "Au": "4 Se at 2.57 Å and 2 V at 2.91 Å [AuSe₄ tetrahedron, angles 99 to 115°]", "V": "4 Se at 2.31 Å and 2 Au at 2.91 Å [VSe₄ tetrahedron, angles 106 to 115°]", "Se": "1 V at 2.31 Å, 1 Au at 2.57 Å (V–Se–Au 73°) and 4 K at 3.31 to 3.68 Å"}, "shortest_distances_of_other_pairs_Å": {"K–Au": 3.93, "K–V": 3.93}, "lowest_mixture_of_other_formulas": [{"formula": "K3VSe4", "space_group": "Pnma", "share_of_atoms": 0.444, "formation_energy_eV_per_atom": -1.254, "structure_is_from": "Alexandria"}, {"formula": "KAuSe2", "space_group": "P4/mbm", "share_of_atoms": 0.333, "formation_energy_eV_per_atom": -0.683, "structure_is_from": "the Materials Project"}, {"formula": "V5Se8", "space_group": "C2/m", "share_of_atoms": 0.181, "formation_energy_eV_per_atom": -0.987, "structure_is_from": "the Materials Project"}, {"formula": "Au", "share_of_atoms": 0.042}], "energy_above_that_mixture_meV_per_atom": 13}, "structure": {"origin_choice": 2, "cell": {"a": 5.823, "b": 13.254, "c": 22.924}, "sites": [["K", "16g", 0.125, 0.125, 0.4413], ["Au", "8a", 0.125, 0.125, 0.125], ["V", "8b", 0.125, 0.125, 0.625], ["Se", "32h", 0.087, 0.2706, 0.9351]], "relaxed_in": "r²SCAN+rVV10", "before_relaxation": {"source": "a calculated one, made by putting other elements into a structure from the Materials Project or the Crystallography Open Database and relaxing it with the learned potential PET-OMat", "space_group": "Fddd", "origin_choice": 2, "cell": {"a": 5.857, "b": 13.764, "c": 23.861}, "sites": [["K", "16g", 0.125, 0.125, 0.4428], ["Au", "8a", 0.125, 0.125, 0.125], ["V", "8b", 0.125, 0.125, 0.625], ["Se", "32h", 0.0858, 0.2731, 0.9334]]}}, "notes_on_the_results": {"notes": ["Through its 4 Se, Au shares edges with 2 V. Through its 4 Se, V shares edges with 2 Au. That count leaves out K.", "No moments survive from a start with parallel spins.", "The band gap is indirect, from a point near k = (0.47, 0, 0) to a point near k = (0, 0, 0.74). The least direct gap lies at a point near k = (0.47, 0, 0). Here k is in the reciprocal axes of the conventional cell.", "At its size, the gap in r²SCAN+rVV10 is typically 20 to 40% too narrow, by our tests, and can be under half the real one."], "on_the_method": {"known_error": "On compounds with a large volume per atom in our tests, it missed measured formation enthalpies by 0.06 eV per atom and volumes by 1.7% on average. Its competing phases and elements may have used any of our builds. Put on one zero, their energies agreed within 0.13 meV per atom in nine of ten, but about one magnetic run in fifty ended in another state."}}, "run_times": {"relaxation_and_ground_state": ["The learned potential PET-OMat, first guess at the structure, which DFT may not use (16 atoms): 7 s on 4 vCPUs (AMD EPYC).", "r²SCAN+rVV10 single point, 2 runs (16 atoms, 20 k-points): 18 s and 26 s (spin-polarised) on 4 vCPUs (Intel Xeon).", "r²SCAN+rVV10 single point (16 atoms, 120 k-points): 12 s on 16 vCPUs (Intel Xeon).", "r²SCAN+rVV10 relaxation (16 atoms, 20 k-points, 7 steps): 10 s on 16 vCPUs (Intel Xeon).", "r²SCAN+rVV10 single point with band energies, 3 runs (16 atoms, 20 k-points): from 9 s (bands at 42 k-points) to 15 s (bands at 37 k-points) on 16 vCPUs (Intel Xeon), summing to 36 s.", "r²SCAN+rVV10+SOC single point with band energies (16 atoms, 20 k-points, bands at 12 k-points): 23 s on 16 vCPUs (Intel Xeon).", "Together these used 25 vCPU-minutes."]}}